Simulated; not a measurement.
{"formula": "Hf2Zr3Sb3", "space_group": "P6_3/mcm", "property": "Bader charges", "method": {"name": "r²SCAN, with Bader's analysis of the density", "program": "our DFT code", "known_error": "In our tests on over 100 crystals, our DFT code's and VASP's mean charges of an element differed by 0.01 e in the median, and by about 0.3 e at most, in perchlorates, where our DFT code's match a calculation with all the electrons."}, "notes": ["A Bader charge is not an oxidation state: in a salt it's usually smaller, and in an alloy it also counts how the atoms share the space.", "Our own script averages the atoms' charges, and gives any maximum of the density on a bond between two like atoms of a non-metal or metalloid to those atoms.", "Electrons between the atoms, as in an electride, count as an atom's unless the density has a maximum there.", "The values leave out spin–orbit coupling."], "caution": "The crystal's structure or ground state is in some doubt; see the notes after the results.", "values": {"mean_charges_e": {"Hf": 0.95, "Zr": 1.1, "Sb": -1.73}, "mean_basin_volumes_Å3": {"Hf": 16.4, "Zr": 19.1, "Sb": 29.3}}, "structure": {"cell": {"a": 8.465, "c": 5.731}, "sites": [["Hf", "4d", "1/3", "2/3", 0], ["Zr", "6g", 0.2555, 0, 0.25], ["Sb", "6g", 0.6125, 0, 0.25]], "relaxed_in": "r²SCAN", "starting_structure": "a calculated one from the Alexandria database"}, "ground_state": {"method": "r²SCAN", "program": "our DFT code", "energy_above_hull_meV_per_atom": 41, "magnetic_order": "ferromagnetic", "kind_of_order_is_decided_in_this_method": false}, "notes_on_the_results": {"notes": ["The remaining notes are on the crystal's structure and ground state.", "The magnetic order is undecided, since the lowest states are too close to rank with confidence. DFT often gives a metal weak moments that the real one lacks, so this one's may not be real."]}, "run_times": {"this_property": ["Our DFT code, r²SCAN single point with Bader charges (16 atoms, 324 k-points, spin-polarised): 56 s on 16 vCPUs (AMD EPYC)."]}}